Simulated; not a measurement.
{"title": "GaF₃ leaving (*F)(*PF)GaF₂, on bare GaP(110) (after 3 F₂)", "sort": "desorption of a product", "process": "chemical etching, by neutral molecules or atoms in a vacuum, with no ions, light or solvent", "equation": "(*F)(*PF)GaF₂ → the surface without it + GaF₃(g)", "notation": "A star marks an atom that is bound to the rest of the solid, a dot a dangling bond, and (g) one molecule or atom in the gas.", "surface": "bare GaP(110). The surface had already been through *Ga + *P + F₂(g) → *Ga–F + *P–F. Then came *GaF + *P + F₂(g) → *GaF–F + *P–F. Then came *GaF₂ + *P + F₂(g) → *GaF₂–F + *P–F. Each earlier step gave the lowest such product that a search found, whatever its barrier. A freer search of one of those steps ended with another bond broken, and the search for this step didn't start from that form, whatever its energy.", "series": [{"series": "A surface atom desorbs with its end groups (the earlier steps: 3 × F₂ on one cation; what leaves with it: F₃)", "what_changes": "the surface and its site", "here": "bare GaP(110); Ga"}, {"series": "A surface atom desorbs with its end groups (the surface: bare GaP(110); the earlier steps: 3 × X₂ on one Ga; what leaves with it: X₃; the atom: Ga)", "what_changes": "the halogen X", "here": "F"}], "method": {"slab": "The slab was cut from the bulk crystal, with 5 atomic layers and a bare, relaxed back. The lowest 2 are held. For this record DFT relaxed all but the 24 held atoms of the slab's 66 (Ga₃₀P₃₀F₆), in a periodic cell of 11.53 by 10.87 Å at 90° (1.25 nm²) that is 25 Å high.", "dft": "Plane-wave PAW DFT, with a cutoff of 570 eV (around which the plane waves fade out), a 2×2 mesh of k-points shifted from Γ by 0.5 and 0.5 of a step, Gaussian smearing of 0.01 eV and a dipole correction. Each gas is one molecule in a box, at the same cutoff. Structures were converged on r²SCAN+rVV10's own forces, to 0.03 eV/Å unless a doubt says otherwise, by our optimiser, in which a learned potential only chooses the next point. Each energy is then a single point with a search for lower electronic states, magnetic ones included. The values in HSE06-D3(BJ), rev-vdW-DF2, RPBE and ωB97M-V are such single points on r²SCAN+rVV10's structures, and not those methods' own minima or saddles. RPBE has no dispersion term, so can put a state that dispersion binds, as it does a large adsorbed molecule, far too high.", "search": "Paths were searched with the potential PET-MAD (PET-MAD-S 1.6, learned from r²SCAN without spin), with D3(BJ) added. From 1 choice of reacting atoms it relaxed 99 poses with the bonds half made, tried to climb from 5 of them to saddles, and drove the bonds from 10 other starts, and found 12 paths, repeats included. 3 of the lowest paths were then tried in DFT. The record gives the lowest, preferring those without side reactions. Each saddle has a negative curvature in DFT, and was followed down on both sides. A lower path, or another reaction altogether, may exist. Beside those counts, a second search from 24 new starts, with another learned potential, offered DFT one further path. The path that is given came from it. The lowest product was also sought by a second search, from new starts.", "zero_point_terms": "They are harmonic, from the vibrations of 10 atoms at and around the reacting bonds, with all the others held.", "warnings": "The optimiser's points go through the program's interface for dynamics, which can warn of a trajectory's energy whenever the search jumps to an unrelated structure. A real change of electronic state at a given structure shows against its single point, and is then listed as a doubt."}, "known_errors": ["This sort of step hasn't been checked against measurements. Where 17 saddles from the same search were set against experiments, mostly for small molecules on silicon and metals, r²SCAN+rVV10's energy from the gas was off by 0.38 eV on average (70% of their mean size), and too low in 16.", "In a random 44 steps with a whole barrier, a harder search from another seed moved that by a mean 0.04 eV (3%), and lowered no highest saddle by over 0.05 eV, but in two it found only a barrier 0.3 or 0.5 eV (5 or 48%) higher. Of eight with a partial or stray path, it lowered one by 1.05 eV (75% of those barriers' mean). Of 11 with no barrier, it gave a saddle in one. ", "Energies are electronic ones, extrapolated to no smearing, with no zero-point, thermal or entropy terms and no spin–orbit coupling. They hold for this slab and coverage, and the slab's size wasn't varied for this case.", "A surface that earlier steps prepared may not be in its lowest form. "], "reacting_bonds": {"mechanism_searched": "The reacting Ga atom and its F₃ are drawn away from every atom that holds them. They may rest on others before they desorb.", "site_and_mechanism": "directly", "bonds_to_break": ["Ga49–P59", "F65–Ga53"]}, "outcome": "One saddle was found on the path. The step's largest rise is from the path's end to the products apart. The group first moves to another site (Ga49–P55 and Ga51–F61 formed), so the saddles are those of that move, and not of its leaving.", "values": [{"quantity": "barrier, for a move to another site", "definition": "The energy of the saddle less that of the surface before the step.", "eV": {"r²SCAN+rVV10": 0.6, "HSE06-D3(BJ)": 0.57, "rev-vdW-DF2": 0.57, "RPBE": 0.71, "ωB97M-V": 0.68}, "agreement": "The slab's 4 methods with dispersion span 0.11 eV, or 18% of r²SCAN+rVV10's value.", "zero_point_term_to_add_eV": {"r²SCAN+rVV10": -0.02}}, {"quantity": "reverse barrier, for a move to another site", "definition": "The energy of the saddle less that of the path's end.", "eV": {"r²SCAN+rVV10": 0.63, "HSE06-D3(BJ)": 0.61, "rev-vdW-DF2": 0.62, "RPBE": 0.78, "ωB97M-V": 0.72}, "agreement": "The slab's 4 methods with dispersion span 0.11 eV, or 17% of r²SCAN+rVV10's value.", "zero_point_term_to_add_eV": {"r²SCAN+rVV10": -0.01}}, {"quantity": "largest rise", "definition": "Each method's own largest rise from one state to a later one, between the reactants and the products, among the states that it calculated. In r²SCAN+rVV10 it's from the path's end to the products apart.", "eV": {"r²SCAN+rVV10": 1.98, "HSE06-D3(BJ)": 1.91, "rev-vdW-DF2": 1.62, "RPBE": 0.91, "ωB97M-V": 1.86}, "agreement": "The slab's 4 methods with dispersion span 0.36 eV, or 18% of r²SCAN+rVV10's value.", "zero_point_term_to_add_eV": {"r²SCAN+rVV10": -0.02}}, {"quantity": "reaction energy", "definition": "The energy of the products apart less that of the surface before the step. It's negative where the step releases energy. The surface after is the lowest of 2 relaxed forms.", "eV": {"r²SCAN+rVV10": 1.95, "HSE06-D3(BJ)": 1.86, "rev-vdW-DF2": 1.56, "RPBE": 0.83, "ωB97M-V": 1.81}, "agreement": "The slab's 4 methods with dispersion agree on the sign, and span 0.39 eV, or 20% of r²SCAN+rVV10's value. RPBE, without dispersion, has the same sign as r²SCAN+rVV10.", "zero_point_term_to_add_eV": {"r²SCAN+rVV10": -0.04}}, {"quantity": "reaction energy before anything leaves, for a move to another site", "definition": "The energy of the path's end less that of the surface before the step.", "eV": {"r²SCAN+rVV10": -0.03, "HSE06-D3(BJ)": -0.04, "rev-vdW-DF2": -0.05, "RPBE": -0.07, "ωB97M-V": -0.04}, "agreement": "The slab's 4 methods with dispersion agree on the sign, and span 0.02 eV.", "zero_point_term_to_add_eV": {"r²SCAN+rVV10": -0.02}}, {"quantity": "desorption energy of what leaves", "definition": "The energy of the products apart less that of the path's end. It includes the surface's relaxation afterwards, and no barrier to it was searched for.", "eV": {"r²SCAN+rVV10": 1.98, "HSE06-D3(BJ)": 1.91, "rev-vdW-DF2": 1.62, "RPBE": 0.91, "ωB97M-V": 1.86}, "agreement": "The slab's 4 methods with dispersion agree on the sign, and span 0.36 eV, or 18% of r²SCAN+rVV10's value. RPBE, without dispersion, has the same sign as r²SCAN+rVV10.", "zero_point_term_to_add_eV": {"r²SCAN+rVV10": -0.02}}], "notes": ["A separate search over sites and conformers found no product of this equation alone that lies more than 0.05 eV below this path's."], "states": {"about": "All of these are r²SCAN+rVV10's, unless a key names another method. An atom's number is its place in the cell, and a bonded neighbour is any atom within about 1.3 times the sum of the covalent radii, which at a saddle can be a mere contact. Energies count from the surface before the step, with any arriving gas far away. An imaginary wavenumber is from DFT's curvature along a direction that the optimiser's model gave, so its size is a lower limit. A slab's gap and edges are those of the whole thin slab at its k-points, surface states and underside included, so they aren't the material's own. Those points omit Γ, so they can overstate even the slab's gap, and serve only to compare states. Where a molecule has no bound empty level, its LUMO is a state of its box. The dipole is the whole cell's, and is positive where its positive end is on top.", "in_order": [{"state": "the surface before the step", "is": "a minimum", "energy_eV": 0.0, "lengths_Å": {"Ga49–P59": 2.35, "F65–Ga53": 1.97}, "bonded_neighbours_Å": {"Ga49": "F63 1.74, F61 1.74, F65 1.95, P59 2.35", "Ga53": "F65 1.97, P57 2.30, P47 2.33, P59 2.36", "P59": "F64 1.63, Ga38 2.34, Ga49 2.35, Ga53 2.36", "F65": "Ga49 1.95, Ga53 1.97"}, "bader_charges_e": {"Ga49": 1.83, "Ga53": 1.07, "P59": 0.17, "F65": -0.76}, "gap_eV": {"r²SCAN+rVV10": 1.83, "HSE06-D3(BJ)": 2.29}, "band_edges_from_the_vacuum_eV": {"r²SCAN+rVV10": {"highest_filled": -6.61, "lowest_empty": -4.78}, "HSE06-D3(BJ)": {"highest_filled": -6.9, "lowest_empty": -4.62}}, "dipole_e_Å": -0.54}, {"state": "the path's start", "is": "a minimum", "energy_eV": 0.0, "lengths_Å": {"Ga49–P59": 2.35, "F65–Ga53": 1.97}}, {"state": "the saddle", "is": "a saddle", "energy_eV": 0.6, "lengths_Å": {"Ga49–P59": 2.67, "F65–Ga53": 3.27}, "imaginary_wavenumber_per_cm": 32, "bonded_neighbours_Å": {"Ga49": "F63 1.77, F61 1.80, F65 1.82, P55 2.60, P59 2.67, P43 2.89", "Ga53": "P57 2.29, P59 2.32, P47 2.32", "P59": "F64 1.63, Ga53 2.32, Ga38 2.34, Ga49 2.67", "F65": "Ga49 1.82"}, "bader_charges_e": {"Ga49": 1.87, "Ga53": 0.84, "P59": 0.31, "F65": -0.77}, "gap_eV": {"r²SCAN+rVV10": 1.83, "HSE06-D3(BJ)": 2.29}, "dipole_e_Å": -0.64, "other_bonds_since_the_reactants": "P43–Ga49 and Ga49–P55 formed"}, {"state": "the path's end", "is": "a minimum", "energy_eV": -0.03, "lengths_Å": {"Ga49–P59": 3.81, "F65–Ga53": 4.86}, "bonded_neighbours_Å": {"Ga49": "F63 1.74, F65 1.74, F61 1.95, P55 2.36", "Ga53": "P57 2.29, P59 2.32, P47 2.33", "P59": "F64 1.65, Ga53 2.32, Ga38 2.37", "F65": "Ga49 1.74"}, "bader_charges_e": {"Ga49": 1.83, "Ga53": 0.8, "P59": 0.32, "F65": -0.74}, "gap_eV": {"r²SCAN+rVV10": 1.86, "HSE06-D3(BJ)": 2.31}, "dipole_e_Å": -0.54, "other_bonds_since_the_reactants": "Ga49–P55 and Ga51–F61 formed"}, {"state": "the surface after the step", "is": "a minimum", "bonded_neighbours_Å": {"Ga53": "P57 2.29, P59 2.32, P47 2.32", "P59": "F64 1.65, Ga53 2.32, Ga38 2.37"}, "bader_charges_e": {"Ga53": 0.79, "P59": 0.32}, "gap_eV": {"r²SCAN+rVV10": 1.76, "HSE06-D3(BJ)": 2.23}, "band_edges_from_the_vacuum_eV": {"r²SCAN+rVV10": {"highest_filled": -5.82, "lowest_empty": -4.06}, "HSE06-D3(BJ)": {"highest_filled": -6.1, "lowest_empty": -3.87}}, "dipole_e_Å": -0.02}, {"state": "the leaving gas", "is": "a molecule of GaF₃", "bonded_neighbours_Å": {"Ga49": "F65 1.72, F63 1.72, F61 1.72", "F65": "Ga49 1.72"}, "bader_charges_e": {"Ga49": 2.07, "F65": -0.69}, "homo_lumo_gap_eV": {"r²SCAN+rVV10": 7.08, "HSE06-D3(BJ)": 8.57}}]}, "structures": {"about": "Positions in Å of the reacting groups and the atoms that hold them, with the vacuum along +z. The minima and saddles are r²SCAN+rVV10's. The slab is periodic in its plane, so two bonded atoms may be printed a cell apart.", "the path's start": "Ga38 2.01 2.75 11.84; P43 3.83 -1.13 12.18; P47 -0.02 -1.37 11.98; Ga49 2.50 -0.04 15.40; Ga51 -3.85 0.38 13.53; Ga53 -0.15 0.20 13.70; P55 5.68 1.44 14.04; P57 -1.97 1.53 14.18; P59 1.77 1.58 13.85; F61 3.58 -1.40 15.21; F63 2.54 0.69 16.98; F64 1.30 2.79 14.83; F65 0.71 -0.79 15.19", "the saddle": "Ga38 1.92 2.67 11.90; P43 3.90 -1.16 12.15; P47 0.00 -1.35 12.03; Ga49 3.86 -0.12 14.85; Ga51 -3.82 0.35 13.56; Ga53 -0.09 0.40 13.55; P55 5.69 1.45 13.89; P57 -1.96 1.57 14.17; P59 1.93 1.48 13.92; F61 5.27 -1.22 15.04; F63 3.72 0.87 16.31; F64 1.52 2.72 14.89; F65 2.46 -1.28 14.76", "the path's end": "Ga38 1.92 2.61 11.99; P43 3.87 -1.14 12.18; P47 0.01 -1.37 12.00; Ga49 5.23 -0.05 15.43; Ga51 -3.69 0.19 13.71; Ga53 0.01 0.39 13.52; P55 5.92 1.56 13.85; P57 -1.87 1.53 14.18; P59 2.01 1.44 14.05; F61 7.02 -0.78 15.22; F63 5.20 0.71 16.99; F64 1.39 2.69 14.93; F65 4.16 -1.42 15.27"}, "run_times": ["search for the lowest product with the learned potential PET-MAD and D3(BJ), 5 runs (62 to 66 atoms): 111 to 172 s each on 16 vCPUs (AMD EPYC).", "r²SCAN+rVV10 relaxation, with the learned potential PET-MAD choosing the steps, 11 runs (60 to 66 atoms): 31 to 134 s each on 16 vCPUs (AMD EPYC, Intel Xeon).", "r²SCAN+rVV10 single point, with a search for lower electronic states, 15 runs (60 to 66 atoms): 77 to 209 s each on 16 vCPUs (AMD EPYC, Intel Xeon).", "r²SCAN+rVV10 relaxation of a molecule in the DFT code, with the learned potential PET-MAD choosing the steps, 3 runs (2 to 4 atoms): 16 to 42 s each on 8 vCPUs (AMD EPYC, Intel Xeon).", "r²SCAN+rVV10 single point of a molecule in the DFT code, with a search for lower electronic states, 3 runs (2 to 4 atoms): 18 to 54 s each on 8 vCPUs (AMD EPYC, Intel Xeon).", "relaxations with the learned potential PET-MAD and D3(BJ) (66 atoms): 47 s on 8 vCPUs (Intel Xeon).", "search for the step's paths with the learned potential PET-MAD and D3(BJ) (66 atoms): 1,619 s on 16 vCPUs (AMD EPYC).", "starts for a second search with the learned potential PET-MAD and D3(BJ) (66 atoms): 68 s on 8 vCPUs (Intel Xeon).", "searches for saddles and their ends with a learned potential, and not DFT (66 atoms): 19 s on one shared H100.", "single points on a second search's paths with the learned potential PET-MAD and D3(BJ) (66 atoms): 34 s on 4 vCPUs (AMD EPYC).", "r²SCAN+rVV10 search for saddles and their ends in the DFT code, with the learned potential PET-MAD choosing the steps (66 atoms): 680 s on 16 vCPUs (AMD EPYC).", "first guesses at the step's saddles with the learned potential PET-MAD and D3(BJ) (66 atoms): 118 s on 16 vCPUs (AMD EPYC).", "relaxations with a learned potential, and not DFT (62 atoms): 6 s on one shared H100.", "checks of the proposed structures with the learned potential PET-MAD and D3(BJ) (66 atoms): 24 s on 8 vCPUs (AMD EPYC).", "rev-vdW-DF2 single point of a molecule in the DFT code, with a search for lower electronic states (4 atoms): 12 s on 8 vCPUs (AMD EPYC).", "RPBE single point of a molecule in the DFT code, with a search for lower electronic states (4 atoms): 8 s on 8 vCPUs (AMD EPYC).", "HSE06-D3(BJ) single point of a molecule in the DFT code, with a search for lower electronic states (4 atoms): 24 s on 8 vCPUs (AMD EPYC).", "ωB97M-V single point of a molecule in the DFT code, with a search for lower electronic states (4 atoms): 30 s on 8 vCPUs (AMD EPYC).", "rev-vdW-DF2 single point, with a search for lower electronic states (66 atoms): 114 s on 16 vCPUs (Intel Xeon).", "RPBE single point, with a search for lower electronic states (66 atoms): 98 s on 16 vCPUs (Intel Xeon).", "HSE06-D3(BJ) single point, with a search for lower electronic states (66 atoms): 22 s on one H100.", "ωB97M-V single point, with a search for lower electronic states (66 atoms): 49 s on one H100.", "rev-vdW-DF2 single points on 3 structures in the DFT code, with a search for lower electronic states (66 atoms): 334 s on 16 vCPUs (AMD EPYC 9755).", "RPBE single points on 3 structures in the DFT code, with a search for lower electronic states (66 atoms): 324 s on 16 vCPUs (Intel Xeon).", "HSE06-D3(BJ) single points on 3 structures in the DFT code, with a search for lower electronic states (66 atoms): 67 s on one H100.", "ωB97M-V single points on 3 structures in the DFT code, with a search for lower electronic states (66 atoms): 145 s on one H100.", "r²SCAN+rVV10 force constants by finite differences in the DFT code, 4 runs (62 to 66 atoms): 457 to 1,227 s each on 16 vCPUs (AMD EPYC, AMD EPYC 9755, Intel Xeon).", "r²SCAN+rVV10 force constants by finite differences in the DFT code (4 atoms): 92 s on 8 vCPUs (AMD EPYC)."]}